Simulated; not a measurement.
{"step": "Mo(NH)(OH)* → Mo(H2O)N*", "face": "β-Mo₂N(001)", "about": "Part of a network of reactions for the thermal atomic layer deposition of Mo2N on itself. The slab was cut from the crystal at rev-vdW-DF2's lattice (a = 4.244, c = 7.987 Å), and is 10.3 Å thick, with its lowest 67% of atoms held and Mo and N outermost. In rev-vdW-DF2 it had the lowest surface energy of 12 endings with the film's own formula, of 8 low-index faces that aren't polar, each in its smallest cell. In rev-vdW-DF2's tests of this slab with Cl, CO and an adatom, a finer k-mesh than the energies' moved an energy of adsorption by up to 0.03 eV (1.3%), a wider cell (where the site was the same) by 0.01 eV (0.4%), and more held layers by 0.01 eV (0.6%), where the percentages are of those energies' mean size. In rev-vdW-DF2 3.5% of the bulk crystal's phonon modes are imaginary, down to 125i cm⁻¹, so it may distort, though this slab didn't. By that functional's static energies this ending would take up more N wherever the film is stable, so a lone fragment here binds to a face that would probably be partly covered. Vibrations are taken on a rigid slab, so by the reduced mass the stretch of a bond to one of its N, other than H's, can be a quarter or more too low. The film is taken to be this form of the crystal, though it may grow in another, or be amorphous.", "method": "Plane-wave PAW DFT in our DFT code. rev-vdW-DF2 made the structures and vibrations, from starts that learned potentials proposed, and r²SCAN+rVV10, optB88-vdW and RPBE are single points on those structures. optB88-vdW is close kin to rev-vdW-DF2, so their agreement shows little, and RPBE has no dispersion, so it binds large fragments too weakly. A star marks what is adsorbed. Each fragment is alone in its cell on a clean face, where a film that grows is crowded and rough. Energies are electronic, with no zero-point energy unless they say so. The slab is Mo72N36, with its lowest 72 atoms held, in a cell of 1.08 nm² by 27.5 Å, with a dipole correction. Its k-mesh is 2×2 shifted for structures and 3×3 shifted for energies, which are extrapolated from a Gaussian smearing of 0.2 eV. Each energy had a search for lower electronic states. rev-vdW-DF2's also tested for a magnet, and the other methods have spin only where it found one. Wavenumbers are with the slab held still, so by the reduced mass the stretch of a bond to one of its atoms is too low, by up to about half where that atom is much the lighter. Reactants and products are each at their lowest found, and apart, from runs that aren't among those timed here. Atoms count as bonded within 1.22 times the sum of their covalent radii plus 0.1 Å, and hollows of different stacking aren't told apart.", "search": "The learned potential PET-MAD began 18 scans and 40 guesses with the bonds half made, and refined the lowest, which it also tried at 24 other places. Another learned potential climbed from 32 copies of the lowest tops. DFT tried 4 of the lowest paths, and a lower one may exist. Moves between sites and conformers are taken to be faster than the step. One calculator jumped between all these structures, which is the likely cause of any warning on its trajectory's energy.", "known_errors": ["Against 15 barriers of small molecules on Ru, Rh, Ir and NiAl, derived from measurements (three are those of functionals that match molecular beams, one of them RPBE), the mean absolute error was 0.41 eV (46% of the mean size) in rev-vdW-DF2, 0.50 (55%) in r²SCAN+rVV10, 0.35 (39%) in optB88-vdW and 0.16 (18%) in RPBE. On average rev-vdW-DF2 put the 7 from the gas 0.56 eV (77%) too low, the 5 splittings on the surface 0.29 eV (31%) too low and the 3 recombinations 0.28 eV (22%) too high. In rev-vdW-DF2, 29 differences between them of over 0.2 eV (0.87 on average) were 58% off, and 86% had the right sign. So rev-vdW-DF2 missed our pass mark (0.2 eV and 25%, with differences under 50% off and 85% right in sign). RPBE met it. Trends between faces are barely tested. No measured case had a halogen, a precursor or a large ligand, or was on Mo or a silicide.", "In all 26 whole reactions that were checked against tabulated enthalpies (of metal halides, carbonyls and RuO₄), all four methods put the way from the gaseous precursor to the film too far uphill, by a mean 1.6 to 1.9 eV a molecule (47% to 57% of the mean size). Their spread doesn't show this error, and how it's shared among the steps is unknown.", "A random 162 steps were searched again on PET-MAD alone, about three times as hard and from another seed. In rev-vdW-DF2 its top was over 0.1 eV lower (about 14% of a typical barrier) in 24, and that much higher in 11. Only 10 of the lower ones were converged saddles that lead to the products, and those were at most 0.5 eV lower.", "As a test of the program alone, VASP made r²SCAN+rVV10 single points on the same structures for 1099 steps of smaller fragments without spin. Its barriers differed from our DFT code's by a mean 0.004 eV (0.6% of their mean size), and by at most 0.03."], "outcome": "The top is a saddle that was converged on DFT's forces, with a negative curvature along its mode. DFT relaxations from its two sides gave the structures before and after it. Those could stop at 0.05 eV/Å, so either may be a shelf and no true minimum.", "top_above_the_reactants_eV": {"rev-vdW-DF2": 2.28, "r²SCAN+rVV10": 2.42, "optB88-vdW": 2.33, "RPBE": 2.03, "range": "0.39 eV, 17% of their mean size (0.14 eV without RPBE)"}, "reaction_energy_eV": {"rev-vdW-DF2": 1.48, "r²SCAN+rVV10": 1.53, "optB88-vdW": 1.51, "RPBE": 1.38, "range": "0.15 eV, 10% of their mean size (0.05 eV without RPBE)", "signs": "agree"}, "rates": {"about": "By transition-state theory, at kT/h over the highest in free energy of the top and the two sides, with no tunnelling, diffusion or count of equivalent paths. Where two fragments meet, a constant is per site, and is to be multiplied by both coverages. The adsorbate's atoms vibrate harmonically on a rigid slab, with imaginary modes and those under 50 cm⁻¹ raised to that, which understates the entropy of what is loosely bound.", "°C": [200, 300, 400], "forward": {"rev-vdW-DF2_zero_point_change_to_the_top_eV": -0.12, "rev-vdW-DF2_prefactor_over_the_top_at_300_°C_per_s": "2.2e+13", "log10_rate_constant_per_s": {"rev-vdW-DF2": [-9.7, -5.7, -2.8], "r²SCAN+rVV10": [-11.3, -6.9, -3.9], "optB88-vdW": [-10.3, -6.1, -3.2], "RPBE": [-7.0, -3.5, -0.9], "range": [4.3, 3.4, 3.0], "range_without_RPBE": [1.6, 1.2, 1.1]}}, "backward": {"rev-vdW-DF2_zero_point_change_to_the_top_eV": -0.13, "rev-vdW-DF2_prefactor_over_the_top_at_300_°C_per_s": "2.4e+12", "log10_rate_constant_per_s": {"rev-vdW-DF2": [5.2, 6.5, 7.4], "r²SCAN+rVV10": [4.2, 5.6, 6.6], "optB88-vdW": [5.0, 6.3, 7.2], "RPBE": [6.9, 7.8, 8.5], "range": [2.7, 2.2, 1.9], "range_without_RPBE": [1.0, 0.9, 0.8]}}}, "in_rev-vdW-DF2": {"apart": {"Mo(NH)(OH)*": "Mo to 4 Mo; N to 1 Mo; O to 1 Mo", "Mo(H2O)N*": "Mo to 4 Mo; N to 2 Mo"}, "along_the_path": {"before": {"eV_against_the_top_on_the_structures_mesh": -2.28, "parting_N2–H3_Å": 1.02, "forming_H3–O4_Å": 4.62, "bonded": "Mo to 4 Mo; N to 1 Mo; O to 1 Mo"}, "top": {"eV_against_the_top_on_the_structures_mesh": 0.0, "parting_N2–H3_Å": 1.31, "forming_H3–O4_Å": 1.25, "bonded": "Mo to 4 Mo; N to 1 Mo"}, "after": {"eV_against_the_top_on_the_structures_mesh": -0.62, "parting_N2–H3_Å": 4.01, "forming_H3–O4_Å": 0.98, "bonded": "Mo to 4 Mo; N to 1 Mo"}}, "at_the_top": {"bonds_to_the_slab_Å": {"Mo1–Mo(s)": [2.63, 2.67, 2.71, 2.74], "N2–Mo(s)": [1.95]}, "own_bonds_Å": {"Mo1–N2": 1.88, "Mo1–H3": 2.07, "N2–H3": 1.31, "Mo1–O4": 2.14, "H3–O4": 1.25, "O4–H5": 0.97}, "bader_charge_e": -0.43, "bader_charges_e": {"Mo1": 0.71, "N2": -1.09, "H3": 0.54, "O4": -1.14, "H5": 0.55}, "work_function_eV": {"clean": 4.15, "with_it": 4.22}, "d_band_centre_of_the_bonded_atoms_when_clean_eV": -0.3, "largest_move_of_a_slab_atom_Å": 0.15, "wavenumbers_cm-1": "1320i 61 102 142 157 228 252 456 485 596 653 700 1175 1595 3671", "structure_Å": "Mo1 0.00 0.00 1.48; N2 -1.33 -1.30 1.74; H3 -1.01 -1.02 2.97; O4 -0.27 -0.22 3.60; H5 0.42 -0.69 4.09; Mo(s) 1.48 1.50 -0.26; Mo(s) -1.52 -1.48 -0.19; Mo(s) -1.44 1.46 -0.23; Mo(s) 1.42 -1.42 -0.22"}}, "run_times": ["a search for a fragment's poses with the learned potential PET-MAD (113 atoms): 499 s on 16 vCPUs (AMD EPYC).", "a search for a step's saddles with the learned potential PET-MAD (113 atoms): 2,157 s on 16 vCPUs (AMD EPYC).", "rev-vdW-DF2 search for a saddle and its ends in our DFT code, with the learned potential PET-MAD choosing the steps, 2 runs (113 atoms): 1,061 to 3,146 s each on 16 vCPUs (AMD EPYC, Intel Xeon).", "rev-vdW-DF2 relaxation of a slab in our DFT code (108 atoms): 56 s on 16 vCPUs (AMD EPYC).", "rev-vdW-DF2 single point on a slab in our DFT code, with a search for lower electronic states, 3 runs (108 to 113 atoms): 31 to 1,487 s each on 16 vCPUs (AMD EPYC, Intel Xeon).", "r²SCAN+rVV10 single point on a slab in our DFT code, with a search for lower electronic states, 2 runs (108 to 113 atoms): 227 to 572 s each on 16 vCPUs (AMD EPYC, Intel Xeon).", "optB88-vdW single point on a slab in our DFT code, with a search for lower electronic states, 2 runs (108 to 113 atoms): 95 to 176 s each on 16 vCPUs (AMD EPYC, Intel Xeon).", "RPBE single point on a slab in our DFT code, with a search for lower electronic states, 2 runs (108 to 113 atoms): 122 to 144 s each on 16 vCPUs (Intel Xeon).", "searches for saddles and their ends with a learned potential, and not DFT (113 atoms): 26 s on one shared H100.", "rev-vdW-DF2 force constants of an adsorbate by finite differences in our DFT code (113 atoms): 1,728 s on 16 vCPUs (Intel Xeon)."]}